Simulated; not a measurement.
{"formula": "SrRuO3", "space_group": "R-3c", "property": "surface energy and work function", "of": {"face": "(0 1 -1 2)", "terminations": ["SrO, with O at 1.76 Å beneath it as cut", "O, with Ru at 0.21 Å beneath it as cut"]}, "method": {"name": "r²SCAN on a slab", "program": "dft", "known_error": "In our r²SCAN tests on four faces of Fe and Ni, work functions were 0.25 to 1.0 eV too low, and Fe's mean surface energy matched measurement; other magnets' are untested."}, "notes": ["The slab was started in the crystal's magnetic order, and no other was tried at the face.", "The surface stress is rough: in our test on one face of a metal, it went from 0.8 to 1.9 N/m with the mesh and the thickness.", "The moments are sizes, for each element's outermost atoms, however deep those lie. Each is within a sphere whose radius is about 0.4 of its atom's shortest bond, so a change in that bond at the face changes the value by that alone.", "The cut breaks 25.9 Sr–O (2.50 to 3.09 Å) and 6.5 Ru–O (1.99 Å) bonds per nm², for the two new faces together.", "The slab's two sides differ, so its energy and stress are their means, and any pair of numbers is in the order of the terminations.", "The slab is bare and stoichiometric. A learned potential (PET-OMat) chose its cut and starting positions, from which r²SCAN relaxed it, with its middle held. A reconstruction may have been missed, and no other thickness was tried.", "The remaining notes are on the crystal's structure and ground state.", "Without a U, r²SCAN can turn an insulating oxide or halide with moments into a metal.", "r²SCAN can give a metal moments that are too large, or that the real one lacks, and can choose the wrong order."], "caution": "The crystal's structure or ground state is in some doubt; see the notes after the results.", "structure": {"cell": {"a": 5.598, "c": 13.414}, "sites": [["Sr", "6a", 0, 0, 0.25], ["Ru", "6b", 0, 0, 0], ["O", "18e", 0.4471, 0, 0.25]], "relaxed_in": "r²SCAN", "starting_structure": "a calculated one from the Open Quantum Materials Database", "slab": {"atoms": 30, "thickness_A": 11.8, "surface_cell": {"a": 5.52, "b": 5.6, "gamma": 90.0}}}, "values": {"mean_surface_energy_J_per_m2": 1.32, "work_function_eV": [2.06, 4.75], "mean_tensile_surface_stress_averaged_over_directions_N_per_m": 2.3, "outer_atoms_move_out_from_slab_middle_A": [{"Sr": -0.15, "O": 0.05}, {"O": -0.01}], "moment_within_spheres_of_topmost_atoms_μB": [{"Ru": 1.1}, {"Ru": 1.01}], "their_moment_within_spheres_in_the_crystal_μB": [{"Ru": 1.13}, {"Ru": 1.13}]}, "measured": ["Measured on SrRuO3 (perovskite, Pnma): work function 5.2 eV.", "Measured on SrRuO3 (Pnma): work function 5.3 eV (approximate value).", "Measured on SrRuO3 (Pnma): work function 5.3 eV."], "ground_state": {"method": "r²SCAN", "program": "dft", "energy_above_hull_meV_per_atom": 0, "magnetic_order": "ferromagnetic"}, "notes_on_the_results": {"notes": ["The remaining notes are on the crystal's structure and ground state.", "The crystal's relaxation began in space group C2/c with 10 atoms in the primitive cell, and ended within 0.03 Å of the higher symmetry of space group R-3c.", "The ground state leaves out spin–orbit coupling, which is strong on Ru, and can change or remove the moments, and with them the order and any gap."]}, "run_times": {"this_property": ["The learned potential PET-OMat, first guess at the structure, which DFT may not use (10 atoms): 8 s on 4 vCPUs (AMD EPYC).", "The learned potential PET-OMat, screening and relaxations of candidate slabs, 3 runs (at most 96 atoms): from 66 s (1 face) to 4.3 min (13 faces) on 16 vCPUs (AMD EPYC), summing to 6.8 min.", "r²SCAN relaxation in a fixed cell, 5 runs (spin-polarised, cell with vacuum): from 2.1 min (30 atoms, 49 k-points, 6 steps) to 5.0 min (60 atoms, 28 k-points, 10 steps) on 16 vCPUs (AMD EPYC), summing to 18 min.", "r²SCAN single point, 9 runs (spin-polarised): from 34 s (10 atoms, 1,500 k-points) to 5.1 min (60 atoms, 60 k-points, cell with vacuum) on 16 vCPUs (AMD EPYC), summing to 22 min.", "Together these used 13 vCPU-hours.", "These runs were for 5 cuts of its faces together."]}}